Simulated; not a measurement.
{"formula": "La2O3", "space_group": "P-3m1", "property": "the elastic constants, and the bulk, shear and Young's moduli", "method": {"name": "small strains, starting from the crystal as relaxed in revTPSS", "program": "VASP 6.6.1", "run_in": "revTPSS", "as_run": ["VASP strained the relaxed crystal, in revTPSS."], "by_quantity": ["bulk modulus: revTPSS, Hill's mean"], "in_general": "The cell is strained slightly along each independent direction, its atoms are relaxed, and the elastic constants are read from the stresses, in the ground state's own method and magnetic order. The moduli are Hill's means for a dense polycrystal at 0 K. They say how a perfect crystal gives at first, and nothing of when it yields or breaks. Our DFT code, VASP or ABINIT gives the forces and stresses, and our own scripts fit the constants to them. Outside our DFT code they also relax the atoms, and they correct VASP's stress for its cutoff."}, "notes": ["VASP strained the relaxed crystal, in revTPSS."], "caution": "Some of these results are doubtful; see the notes after them.", "structure": {"cell": {"a": 3.939, "c": 6.064}, "sites": [["La", "2d", "1/3", "2/3", 0.2449], ["O", "1a", 0, 0, 0], ["O", "2d", "1/3", "2/3", 0.6473]], "relaxed_in": "revTPSS", "starting_structure": "a calculated one from the Materials Project"}, "values": {"bulk_modulus_in_GPa": 118, "shear_modulus_in_GPa": 44, "Young's_modulus_in_GPa": 118}, "notes_on_the_results": {"notes": ["Elastic constants in GPa (atoms relaxed under strains of about 1%, x along a and y in the plane of a and b): C₁₁ = 209, C₁₂ = 124, C₁₃ = 83.6, C₃₃ = 125, C₄₄ = 65.8, C₁₄ = 28.6.", "A polycrystal, by Hill's mean: bulk modulus 118 GPa, shear modulus 44.1 GPa, Young's modulus 118 GPa, Poisson's ratio 0.33. The crystal is so anisotropic that the mean is only a rough guide, since Reuss's and Voigt's bounds put the shear modulus between 36.6 and 51.6 GPa."]}, "run_times": {"this_calculation": ["The learned potential PET-OMat, finite-difference Hessian to precondition DFT's relaxation, 4 runs (5 atoms): 7 to 8 s each on 4 vCPUs (Intel Xeon), summing to 31 s.", "VASP, revTPSS relaxation in a fixed cell for the elastic constants, 4 runs (5 atoms, 288 k-points, 3 steps): 1.8 to 2.3 min each on 16 vCPUs (AMD EPYC), summing to 8.1 min.", "Together these used 2.2 vCPU-hours."]}}